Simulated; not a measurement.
{"formula": "Pb5Zr4TiO15", "space_group": "Cm", "property": "piezoelectric response", "method": {"name": "r²SCAN, from the Berry phases and stresses of strained cells, the Born charges and the vibrations at Γ, at 0 K", "program": "dft", "known_error": "In our tests of r²SCAN on three crystals like wurtzite, d₃₃ was 2 to 20% from the measured one, and a soft crystal's coefficients, or those whose electrons' and atoms' parts largely cancel, can be much further off."}, "notes": ["The coefficients are the independent ones of one domain, in Voigt's notation, with x along a and y in the plane of a and b. e is for a held strain, and d for a free crystal. Both change sign in the inverted crystal.", "The values leave out spin–orbit coupling.", "The remaining notes are on the crystal's structure and ground state.", "In a wide-gap oxide of Ti, V, Nb, Ta, Mo or W, the gap in r²SCAN is typically 0 to 15% below the measured edge of absorption, by our tests.", "With spin–orbit coupling a gap in r²SCAN is usually too narrow, so it needn't be nearer the real one than the gap without."], "structure": {"cell": {"a": 5.959, "b": 5.865, "c": 20.567, "beta": 90.74}, "sites": [["Pb", "2a", 0, 0, 0], ["Pb", "2a", 0.0004, 0, 0.204], ["Pb", "2a", -0.0019, 0, 0.7963], ["Pb", "2a", -0.0017, 0, 0.408], ["Pb", "2a", 0.9945, 0, 0.5936], ["Zr", "2a", 0.4425, 0, 0.704], ["Zr", "2a", 0.4457, 0, 0.315], ["Zr", "2a", 0.4443, 0, 0.9077], ["Zr", "2a", 0.4455, 0, 0.1115], ["Ti", "2a", 0.468, 0, 0.5099], ["O", "2a", 0.3956, 0, 0.6049], ["O", "2a", 0.4003, 0, 0.0126], ["O", "2a", 0.4, 0, 0.421], ["O", "2a", 0.3993, 0, 0.8088], ["O", "2a", 0.402, 0, 0.2165], ["O", "4b", 0.1554, 0.2525, 0.5147], ["O", "4b", 0.1613, 0.2368, 0.7122], ["O", "4b", 0.1637, 0.2364, 0.1196], ["O", "4b", 0.1655, 0.2375, 0.3231], ["O", "4b", 0.1624, 0.2363, 0.9157]], "relaxed_in": "r²SCAN", "starting_structure": "a calculated one from the Materials Project"}, "values": {"largest_longitudinal_e_C_per_m2": 4.39, "largest_longitudinal_d_pC_per_N": 55.9, "largest_shear_d_pC_per_N": 128, "size_of_hydrostatic_d_pC_per_N": 13.0, "largest_longitudinal_g_mV_m_per_N": 84.6, "largest_thickness_coupling_k2_percent": 23.4, "largest_shear_thickness_coupling_k2_percent": 46.4, "largest_clamped_film_e31f_C_per_m2": 5.01, "largest_harvesting_figure_GPa": 41.5, "e_C_per_m2": {"e11": 3.04, "e12": 1.57, "e13": -0.83, "e15": 0.49, "e24": -1.44, "e26": 3.91, "e31": 2.06, "e32": -0.25, "e33": -4.16, "e35": 1.02}, "d_pC_per_N": {"d11": 27.7, "d12": 7.2, "d13": -22.3, "d15": 10.7, "d24": -41.7, "d26": 121, "d31": 34.2, "d32": 5.3, "d33": -42.2, "d35": 24.3}, "elastic_constants_GPa": {"C11": 170, "C12": 71.4, "C13": 100, "C22": 232, "C23": 98.8, "C33": 203, "C44": 66.3, "C55": 67.2, "C66": 35.9, "C15": 4.5, "C25": 10.1, "C35": 19.3, "C46": 10.9}}, "ground_state": {"method": "r²SCAN", "program": "dft", "energy_above_hull_meV_per_atom": 34, "magnetic_order": "none"}, "notes_on_the_results": {"notes": ["The longitudinal e is largest in size along (x, y, z) = (−0.71, −0.71, 0.00), at −4.39 C/m². Of that, +0.44 comes from the electrons with the atoms held, and −4.83 from the atoms' shifts.", "A plate's most nearly longitudinal thickness vibration has a coupling k² of up to 23.4%, with the plate's normal along (x, y, z) = (0.80, 0.59, −0.10). Along it, the static permittivity with the cell held is 38.4, and the stiffness against stretching is 162 GPa. A shear thickness vibration's k² is up to 46.4%, with the normal along b. Its motion is along (x, y, z) = (1.00, 0.00, −0.09), with an e of 4.03 C/m² in size and a stiffness at zero field of 34.2 GPa. The static permittivity along that normal is 62.1.", "In a film that its substrate holds in the plane, the transverse coefficient e₃₁,f, which is the charge on its faces for a stretch in the plane, is up to 5.01 C/m² in size, with the film's normal along (x, y, z) = (−0.41, 0.88, 0.25). With that normal, e₃₁,f is +5.01 C/m² for a stretch along (x, y, z) = (0.77, 0.48, −0.41), against +1.31 for one across that. Of the +5.01, −0.46 comes from the electrons with the atoms held, and +5.47 from the atoms' shifts. The harvesting figure e₃₁,f²/ε is up to 41.5 GPa, with the normal along (x, y, z) = (−0.51, 0.79, 0.33), where e₃₁,f is 4.77 C/m² in size and the film's relative permittivity is 61.8.", "In size, the largest longitudinal d is 55.9 pC/N, along (x, y, z) = (0.65, 0.76, 0.00). The largest voltage coefficient g of a plate with electrodes on its faces, which is d over the free crystal's permittivity, both along its normal, is 84.6 mV m/N, along (x, y, z) = (−0.84, 0.52, 0.15). The largest shear coefficient of any cut is 128 pC/N in size, with the field along b, and the shear in a plane that contains the field. The hydrostatic coefficient, which is the polarisation that an equal pressure on all sides gives, is 13.0 pC/N in size."]}, "run_times": {"this_property": ["r²SCAN DFPT Γ-point phonons, permittivity and Born charges with their ground state (25 atoms, 32 k-points, further k-points of its own for the field's response): 6.8 min on 4 vCPUs (Intel Xeon 6975P-C).", "r²SCAN single point with Berry-phase polarisation, 9 runs (25 atoms, 72 k-points): 12 to 25 s each on 16 vCPUs (AMD EPYC), summing to 3.0 min.", "Together these used 75 vCPU-minutes."]}}